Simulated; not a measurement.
{"formula": "Ta4Nb3V", "space_group": "P4/mmm", "property": "plasma frequency and Fermi velocity", "method": {"name": "r²SCAN", "program": "The DFT code and BoltzTraP2 26.3.1", "known_error": "In our tests on 28 metals, its plasma frequencies missed the measured ones by 13% in the median and were mostly too high, most of all in the magnets Fe and FeSn, at 1.7 and 2.6 times the measured."}, "notes": ["BoltzTraP2 interpolated the bands from 192 irreducible k-points. The sums over the Fermi surface are at 300 K, without spin–orbit coupling. The plasma frequency is Drude's, unscreened. All electrons are taken to have one mean free path λ, which isn't calculated. Correlations that make electrons heavier are left out.", "These are the figures of the magnetic order that is given, and can change much with that order.", "The remaining notes are on the crystal's structure and ground state.", "r²SCAN can give a metal moments that are too large, or that the real one lacks, and can choose the wrong order."], "structure": {"cell": {"a": 3.284, "c": 13.046}, "sites": [["Ta", "2g", 0, 0, 0.1283], ["Ta", "2g", 0, 0, 0.3827], ["Nb", "1c", 0.5, 0.5, 0], ["Nb", "2h", 0.5, 0.5, 0.2549], ["V", "1d", 0.5, 0.5, 0.5]], "relaxed_in": "r²SCAN", "starting_structure": "a calculated one from the Alexandria database"}, "values": {"plasma_frequency_eV": 5.67, "rms_fermi_velocity_1e5_m_per_s": 4.32, "resistivity_times_mean_free_path_1e-16_ohm_m2": 6.93, "lowest_plasma_frequency_eV": 4.37, "highest_plasma_frequency_eV": 6.22, "resistivity_times_mean_free_path_along_best_axis_1e-16_ohm_m2": 5.64, "resistivity_times_mean_free_path_along_worst_axis_1e-16_ohm_m2": 12.7}, "ground_state": {"method": "r²SCAN", "program": "dft", "energy_above_hull_meV_per_atom": 36, "magnetic_order": "antiferromagnetic"}, "notes_on_the_results": {"notes": ["The plasma frequency is 6.22 eV in the ab plane and 4.37 along c, with a root mean square of 5.67. On their own k-mesh, these sums have 1.16 states per eV and atom at the Fermi level.", "The resistivity times λ is 5.64 × 10⁻¹⁶ Ω m² in the ab plane and 12.7 along c, with a harmonic mean of 6.93."]}, "run_times": {"this_property": ["r²SCAN single point with band energies, 5 runs (16 atoms, 324 k-points, spin-polarised): from 26 s (bands at 40 k-points) to 82 s (bands at 320 k-points) on 16 vCPUs (AMD EPYC), summing to 4.2 min.", "BoltzTraP2, band interpolation and Boltzmann transport, 3 runs (16 atoms, 36 bands): from 9 s (40 irreducible k-points) to 11 s (192 irreducible k-points) on 4 vCPUs (AMD EPYC), summing to 31 s.", "Together these used 70 vCPU-minutes."]}}